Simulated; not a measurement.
{"formula": "CaAu5", "space_group": "F-43m", "property": "Bader charges", "method": {"name": "r²SCAN, with Bader's analysis of the density", "program": "our DFT code", "known_error": "In our tests on over 100 crystals, our DFT code's and VASP's mean charges of an element differed by 0.01 e in the median, and by about 0.3 e at most, in perchlorates, where our DFT code's match a calculation with all the electrons."}, "notes": ["Sites are numbered by element in the order of the structure's list, and are given only where an element's atoms differ by 0.05 e or more.", "A Bader charge is not an oxidation state: in a salt it's usually smaller, and in an alloy it also counts how the atoms share the space.", "Our own script averages the atoms' charges, and gives any maximum of the density on a bond between two like atoms of a non-metal or metalloid to those atoms.", "Electrons between the atoms, as in an electride, count as an atom's unless the density has a maximum there.", "The values leave out spin–orbit coupling."], "caution": "The crystal's structure or ground state is in some doubt; see the notes after the results.", "values": {"mean_charges_e": {"Ca": 1.5, "Au": -0.3}, "charges_of_unlike_sites_e": {"Au1": -0.34, "Au2": -0.29}, "mean_basin_volumes_Å3": {"Ca": 13.2, "Au": 21.0}}, "structure": {"cell": {"a": 7.794}, "sites": [["Ca", "4a", 0, 0, 0], ["Au", "4c", 0.25, 0.25, 0.25], ["Au", "16e", 0.6247, 0.6247, 0.6247]], "relaxed_in": "r²SCAN", "starting_structure": "a calculated one from the Materials Project"}, "ground_state": {"method": "r²SCAN", "program": "our DFT code", "energy_above_hull_meV_per_atom": 1, "magnetic_order": "none"}, "notes_on_the_results": {"notes": ["The remaining notes are on the crystal's structure and ground state.", "Only estimates put some other structures of this formula higher, so one may still be lower. They rest partly on a stored DFT result in VASP's r²SCAN+rVV10, shifted by a fit to the scale of our DFT code's r²SCAN, and partly on a structure that a learned potential relaxed, and DFT didn't."]}, "run_times": {"this_property": ["Our DFT code, r²SCAN single point with Bader charges (6 atoms, 9×9×9 k-mesh): 16 s on 4 vCPUs (AMD EPYC)."]}}